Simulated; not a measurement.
{"formula": "VOF2", "space_group": "P2", "property": "Bader charges", "method": {"name": "r²SCAN+U (U = 1 eV on V), with Bader's analysis of the density", "program": "our DFT code", "known_error": "In our tests on over 100 crystals, our DFT code's and VASP's mean charges of an element differed by 0.01 e in the median, and by about 0.3 e at most, in perchlorates, where our DFT code's match a calculation with all the electrons."}, "notes": ["A Bader charge is not an oxidation state: in a salt it's usually smaller, and in an alloy it also counts how the atoms share the space.", "Our own script averages the atoms' charges, and gives any maximum of the density on a bond between two like atoms of a non-metal or metalloid to those atoms.", "The remaining notes are on the crystal's structure and ground state.", "In our tests on five chlorides and bromides, the gap in r²SCAN with a U was up to 1.5 eV too narrow. We have tested no fluoride, whose gap may be several eV too narrow.", "r²SCAN+U can choose the wrong magnetic order, or give one to a crystal that really has none.", "A U can give moments to a compound with one d electron that really has none, as it does the metal SrVO₃, and VO₂, whose ions really pair."], "caution": "The crystal's structure or ground state is in some doubt; see the notes after the results.", "values": {"mean_charges_e": {"V": 2.28, "O": -0.86, "F": -0.71}, "mean_basin_volumes_Å3": {"V": 7.2, "O": 15.2, "F": 13.8}}, "structure": {"cell": {"a": 5.338, "b": 5.119, "c": 7.367, "beta": 92.47}, "sites": [["V", "2e", 0.0354, 0, 0.2434], ["V", "2e", 0.4544, 0.5097, 0.743], ["O", "2e", 0.2103, 0.3309, 0.7052], ["O", "2e", 0.218, 0.7592, 0.2028], ["F", "1a", 0, 0.144, 0], ["F", "1b", 0, 0.9374, 0.5], ["F", "1c", 0.5, 0.4352, 0], ["F", "1d", 0.5, 0.6442, 0.5], ["F", "2e", 0.2867, 0.8329, 0.8031], ["F", "2e", 0.2903, 0.256, 0.3081]], "relaxed_in": "r²SCAN+U (U = 1 eV on V)", "starting_structure": "a calculated one from the Materials Project"}, "ground_state": {"method": "r²SCAN+U", "program": "our DFT code", "energy_above_hull_meV_per_atom": 30, "magnetic_order": "antiferromagnetic"}, "notes_on_the_results": {"notes": ["The remaining notes are on the crystal's structure and ground state.", "The crystal lies 30 meV per atom above another structure of this formula, one from our own calculations in space group Cc."]}, "run_times": {"this_property": ["Our DFT code, r²SCAN+U single point with Bader charges (32 atoms, 100 k-points, spin-polarised): 54 s on 16 vCPUs (Intel Xeon)."]}}